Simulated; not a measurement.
{"formula": "Mn2FeN2", "space_group": "I4/mmm", "property": "relaxed structure and formation energy", "method": {"name": "r²SCAN", "program": "dft", "known_error": "On magnetic metals in our tests, it missed measured formation enthalpies by 0.08 eV per atom and volumes by 2% on average. Its competing phases and elements may have used any of our builds. Put on one zero, their energies agreed within 0.13 meV per atom in nine of ten, but about one magnetic run in fifty ended in another state."}, "notes": ["The hull is built from a list of measured and predicted phases of these elements, in the same method. Most of those were relaxed by a learned potential and then loosely by DFT, which in a few left the potential's cell as it was.", "In our tests the cohesive energies of 22 transition metals missed by 0.4 eV per atom on average, and a compound carries its elements' errors in proportion.", "The states at the Fermi level are averaged over about 0.1 eV.", "r²SCAN can give a metal moments that are too large, or that the real one lacks, and can choose the wrong order.", "r²SCAN's large moments on Mn made several metals' volumes over 5% too large in our tests.", "r²SCAN puts the magnetic metals Cr, Fe and Co too low in energy beside many of their compounds, so this crystal's energy above the hull may be too high."], "structure": {"cell": {"a": 2.942, "c": 11.865}, "sites": [["Mn", "4e", 0, 0, 0.3352], ["Fe", "2a", 0, 0, 0], ["N", "4e", 0, 0, 0.1586]], "relaxed_in": "r²SCAN", "before_relaxation": {"source": "a calculated one from the Materials Project", "space_group": "Pmmn", "origin_choice": 2, "cell": {"a": 2.855, "b": 11.42, "c": 2.854}, "sites": [["Mn", "4e", 0.25, 0.5985, 0.2438], ["Fe", "2a", 0.25, 0.25, 0.2615], ["N", "4e", 0.25, 0.0875, 0.2561]]}}, "values": {"formation_energy_eV_per_atom": -0.464, "energy_above_hull_meV_per_atom": 6, "cohesive_energy_eV_per_atom": 4.6, "band_gap_eV": 0.0, "states_at_fermi_level_per_eV_per_atom": 0.21, "unenhanced_sommerfeld_coefficient_mJ_per_K2_per_mol_of_atoms": 0.5, "density_g_per_cm3": 6.26, "volume_Å3_per_atom": 10.27, "magnetic_order": "antiferromagnetic", "kind_of_order_is_decided_in_this_method": true, "net_moment_μB_per_formula_unit": 0.0, "dimensions_of_bonding": 3, "is_polar": false, "nearest_neighbours_Å": {"Fe–N": 1.88, "Mn–N": 2.08}, "neighbours": {"Mn": "5 N (4 at 2.08 and 1 at 2.10 Å), 4 Fe at 2.86 Å and 8 Mn (4 at 2.90 and 4 at 2.94 Å)", "Fe": "2 N at 1.88 Å (180° apart) and 8 Mn at 2.86 Å", "N": "1 Fe at 1.88 Å and 5 Mn (4 at 2.08 and 1 at 2.10 Å)"}, "shortest_distances_of_other_pairs_Å": {"Fe–Fe": 2.94}, "lowest_mixture_of_other_formulas": [{"formula": "MnN", "space_group": "Fm-3m", "share_of_atoms": 0.8, "formation_energy_eV_per_atom": -0.587, "structure_is_from": "the Materials Project"}, {"formula": "Fe", "share_of_atoms": 0.2}], "energy_above_that_mixture_meV_per_atom": 6}, "notes_on_the_results": {"notes": ["A learned potential took the first steps in at least one of the crystal's relaxations, and DFT finished the one that gave this structure. No distortion of lower symmetry was looked for, except any that an order of spins or orbitals brings, so the crystal may be unstable against one.", "The crystal's relaxation began in space group Pmmn with 10 atoms in the primitive cell, and ended within 0.03 Å of the higher symmetry of space group I4/mmm.", "Through its 5 N, Mn shares edges with 8 Mn, and corners with 4 Mn (Mn–N–Mn 176°). That count leaves out Fe.", "The formation energy is relative to antiferromagnetic δ-Mn (lower in r²SCAN than its usual form), ferromagnetic bcc Fe and N₂ molecules.", "Learned potentials relaxed some other structures of this formula and put them higher, and DFT didn't calculate them. The nearest are in space groups Cmc2_1 and P-3m1, and are estimated to lie about 255 and 280 meV per atom higher.", "Its electrons could fill whole bands, but these overlap the next by at least 1.97 eV.", "The search for the ground state has two passes, and its times and messages cover both. That descent is used where it ends clearly lower. The competing phases had no such descent, so a magnetic one may have a lower state too, which would raise the crystal against it.", "The filling of the orbitals can lower the symmetry, and so split sites and k-points that would be equivalent. The space group, polarity and names of k-points here are those of the structure with any slight distortion averaged out."]}, "run_times": {"relaxation_and_ground_state": ["The learned potential PET-OMat, first guess at the structure, which DFT may not use (10 atoms): 12 s on 4 vCPUs (AMD EPYC).", "r²SCAN single point, 16 runs (spin-polarised): from 7 s (10 atoms, 288 k-points, light settings) to 20 s (10 atoms, 864 k-points) on 4 vCPUs (AMD EPYC), summing to 2.8 min.", "r²SCAN single point, 6 runs (20 atoms, 144 k-points, spin-polarised, light settings): 8 to 10 s each on 16 vCPUs (AMD EPYC), summing to 55 s.", "r²SCAN relaxation, 4 runs (10 atoms, spin-polarised): from 8 s (160 k-points, 2 steps) to 34 s (392 k-points, 16 steps) on 16 vCPUs (AMD EPYC), summing to 73 s.", "r²SCAN single point, 4 runs (10 atoms, spin-polarised): from 17 s (288 k-points, light settings) to 34 s (864 k-points) on 4 vCPUs (AMD EPYC), summing to 1.9 min.", "r²SCAN relaxation, 2 runs (10 atoms, 392 k-points, spin-polarised): 4.5 min (10 steps) and 7.6 min (13 steps) on 16 vCPUs (AMD EPYC).", "r²SCAN search for the lowest filling of the orbitals, 4 runs (10 atoms, spin-polarised): from 28 s (864 k-points) to 57 s (288 k-points, light settings) on 4 vCPUs (Intel Xeon), summing to 3.2 min.", "r²SCAN relaxation, 4 runs (10 atoms, spin-polarised): from 51 s to 13 min (both of those: 392 k-points, 9 steps) on 4 vCPUs (Intel Xeon), summing to 17 min.", "r²SCAN single point (10 atoms, 864 k-points, spin-polarised): 53 s on 4 vCPUs (Intel Xeon).", "r²SCAN single point with band energies (10 atoms, 864 k-points, bands at 207 k-points, spin-polarised): 2.1 min on 4 vCPUs (Intel Xeon).", "r²SCAN search for the lowest filling of the orbitals with band energies (10 atoms, 864 k-points, bands at 207 k-points, spin-polarised): 90 s on 4 vCPUs (Intel Xeon).", "Together these used 5.8 vCPU-hours."]}}